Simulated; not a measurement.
{"formula": "Nb14FeIr", "space_group": "P4/mmm", "property": "orbital make-up of the electronic states", "method": {"name": "r²SCAN, with Löwdin's projections of the states", "program": "our DFT code", "known_error": "In our tests on 61 crystals, our DFT code and VASP agreed within 0.05 eV on a centre and 1 point on a share nine times in ten, but another choice of orbitals often changes a share by 10 to 60% of itself, and typically moves a centre by 0.1 eV, or by 0.3 for an early metal's d and 0.7 for a metal's p."}, "notes": ["Our DFT code projects the states on free atoms' orbitals, made orthogonal by Löwdin's method, and our own script averages over energy, so counts and shares are approximate.", "A shell's centre is the mean energy of the middle 80% of its filled states, over all its element's atoms, and its marks are the means around their 10% and 90% points. Its count includes its share of the bonds, so a formally empty shell has one too.", "Energies are from the Fermi level, and states are counted down to −12 eV, or −17 for Nb 4d. A shell may have gaps between its marks, so its centre is a mean and needn't be a level. Weight in a distant band can pull a mark far out, and the centre too.", "Densities of states are of both spins, and are converged to about 5%, except beside narrow peaks and in dips. Those at the Fermi level are averaged over about 0.1 eV, so beside a steep edge they take in its tail.", "The rest of the states lies in shells that aren't named, such as most elements' outer s, or in no orbital, as between the atoms. Most metals' empty p shells aren't projected on, so their neighbours' counts and shares take in part of that weight.", "These states are calculated without spin–orbit coupling, which would split Ir 5d.", "The remaining notes are on the crystal's structure and ground state.", "r²SCAN puts the magnetic metals Cr, Fe and Co too low in energy beside many of their compounds, so one that has been made can seem unstable, most of all where that element is among its competing phases.", "r²SCAN can give a metal moments that are too large, or that the real one lacks, and can choose the wrong order."], "structure": {"cell": {"a": 6.497, "c": 6.539}, "sites": [["Nb", "1a", 0, 0, 0], ["Nb", "1c", 0.5, 0.5, 0], ["Nb", "2e", 0, 0.5, 0.5], ["Nb", "2f", 0, 0.5, 0], ["Nb", "8r", 0.2492, 0.2492, 0.2547], ["Fe", "1b", 0, 0, 0.5], ["Ir", "1d", 0.5, 0.5, 0.5]], "relaxed_in": "r²SCAN", "starting_structure": "a calculated one from the Alexandria database"}, "values": {"filled_shells": {"Nb 4d": {"electrons_per_atom": 4.2, "centre_eV": -1.83, "lower_mark_eV": -3.7, "upper_mark_eV": -0.4}, "Fe 3d": {"electrons_per_atom": 6.7, "centre_eV": -2.21, "lower_mark_eV": -3.4, "upper_mark_eV": -0.5}, "Ir 5d": {"electrons_per_atom": 7.8, "centre_eV": -3.49, "lower_mark_eV": -4.3, "upper_mark_eV": -1.5}}, "states_at_the_fermi_level_per_eV_per_atom": 0.82, "mean_states_per_eV_per_atom_in_ranges_from_the_fermi_level": {"−1.5 to 0 eV": 1.36, "−0.3 to 0 eV": 1.08, "0 to 0.3 eV": 0.69, "0 to 1.5 eV": 0.67}, "shares_at_the_fermi_level_percent": {"Nb 4d": 75, "Fe 3d": 7, "Ir 5d": 3, "the rest": 16}, "states_at_the_fermi_level_per_eV_per_atom_of_its_element": {"Nb 4d": 0.7, "Fe 3d": 0.86, "Ir 5d": 0.36}}, "ground_state": {"method": "r²SCAN", "program": "our DFT code", "energy_above_hull_meV_per_atom": 29, "magnetic_order": "ferromagnetic"}, "notes_on_the_results": {"notes": ["Within 1.5 eV of the Fermi level the density of states, per eV and atom and averaged over about 0.1 eV, is highest (1.60) at −1.35 eV. Within 1.5 eV of the Fermi level it is lowest (0.54) at +1.00 eV."]}, "run_times": {"this_property": ["Our DFT code, r²SCAN single point with density of states (16 atoms, 6×6×6 k-mesh, 10×10×10 k-mesh for the density of states, spin-polarised): 75 s on 16 vCPUs (AMD EPYC)."]}}